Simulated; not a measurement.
{"formula": "W8Cr", "space_group": "I4/mmm", "property": "relaxed structure and formation energy", "method": {"name": "r²SCAN", "program": "dft", "known_error": "On alloys and other crystals with few anions or none in our tests, it missed measured formation enthalpies by 0.05 eV per atom and volumes by 1.5% on average. Its competing phases and elements may have used any of our builds. Put on one zero, their energies agreed within 0.13 meV per atom in nine of ten, but about one magnetic run in fifty ended in another state."}, "notes": ["A learned potential took the relaxation's first steps, and DFT finished it. No distortion of lower symmetry was looked for, except any that an order of spins or orbitals brings, so the crystal may be unstable against one.", "The values with spin–orbit coupling rest on a further run, with no atom moved. All the others leave it out.", "The hull is built from a list of measured and predicted phases of these elements, in the same method. Most of those were relaxed by a learned potential and then loosely by DFT, which in a few left the potential's cell as it was.", "In our tests the cohesive energies of 22 transition metals missed by 0.4 eV per atom on average, and a compound carries its elements' errors in proportion.", "The states at the Fermi level are averaged over about 0.1 eV.", "A label such as W1 counts that element's sites, in the structure's order.", "The formation energy is relative to bcc W and antiferromagnetic bcc Cr.", "Our list of phases has no other structure of this formula, so none was compared.", "r²SCAN puts the magnetic metals Cr, Fe and Co too low in energy beside many of their compounds, so one that has been made can seem unstable, most of all where that element is among its competing phases. In our tests, the formation energies of CoSb, Co₂P, Zr₂Co, HfCo₂, FeGe, FeSi and Cr₃Si lay about 0.1 to 0.2 eV per atom above measured ones, but those of Pt's alloys with Cr or Fe (CrPt₃, FePt, FePt₃ and Fe₃Pt) lay about as far below."], "structure": {"cell": {"a": 9.414, "c": 3.143}, "sites": [["W", "8h", 0.3361, 0.3361, 0], ["W", "8i", 0.3315, 0, 0], ["Cr", "2a", 0, 0, 0]], "relaxed_in": "r²SCAN", "before_relaxation": {"source": "a calculated one from the Alexandria database", "space_group": "I4/mmm", "cell": {"a": 9.469, "c": 3.161}, "sites": [["W", "8h", 0.3363, 0.3363, 0], ["W", "8i", 0.3314, 0, 0], ["Cr", "2a", 0, 0, 0]]}}, "values": {"formation_energy_eV_per_atom": 0.069, "energy_above_hull_meV_per_atom": 69, "cohesive_energy_eV_per_atom": 7.4, "band_gap_eV": 0.0, "states_at_fermi_level_per_eV_per_atom": 0.39, "unenhanced_sommerfeld_coefficient_mJ_per_K2_per_mol_of_atoms": 0.92, "density_g_per_cm3": 18.16, "volume_Å3_per_atom": 15.47, "magnetic_order": "none", "formation_energy_with_spin_orbit_eV_per_atom": 0.074, "band_gap_with_spin_orbit_eV": 0.0, "states_at_fermi_level_with_spin_orbit_per_eV_per_atom": 0.36, "dimensions_of_bonding": 3, "is_polar": false, "nearest_neighbours_Å": {"W–Cr": 2.69, "W–W": 2.71}, "neighbours": {"W1": "2 Cr at 2.69 Å and 12 W at 2.71 to 3.16 Å", "W2": "13 W (8 at 2.71 to 2.74 and 5 at 3.14 to 3.17 Å) and 1 Cr at 3.12 Å", "Cr": "12 W (8 at 2.69 and 4 at 3.12 Å) and 2 Cr at 3.14 Å"}, "lowest_mixture_of_other_formulas": [{"formula": "W", "share_of_atoms": 0.889}, {"formula": "Cr", "share_of_atoms": 0.111}], "energy_above_that_mixture_meV_per_atom": 69}, "notes_on_the_results": {"notes": ["The relaxed crystal is itself among the listed phases, one from Alexandria.", "No lower state came from starting with parallel or opposed spins."]}, "run_times": {"relaxation_and_ground_state": ["The learned potential PET-OMat, first guess at the structure, which DFT may not use (9 atoms): 8 s on 4 vCPUs (Intel Xeon).", "r²SCAN single point, 17 runs: from 7 s (9 atoms, 375 k-points, light settings) to 6.0 min (36 atoms, 96 k-points, spin-polarised, light settings) on 4 vCPUs, summing to 13 min.", "r²SCAN relaxation, 3 runs: from 16 s (9 atoms, 375 k-points, 4 steps) to 2.9 min (18 atoms, 112 k-points, spin-polarised, 9 steps) on 4 vCPUs (Intel Xeon), summing to 4.6 min.", "r²SCAN single point with band energies (9 atoms, 375 k-points, bands at 159 k-points): 14 s on 4 vCPUs (Intel Xeon 6975P-C).", "r²SCAN single point with density of states (9 atoms, 135 k-points, 1,080-point k-mesh for the density of states): 9 s on 4 vCPUs (AMD EPYC 9R45).", "r²SCAN+SOC single point with density of states (9 atoms, 135 k-points, 1,080-point k-mesh for the density of states): 53 s on 4 vCPUs (Intel Xeon Platinum 8488C).", "Together these used 77 vCPU-minutes."]}}